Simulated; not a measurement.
{"formula": "LiTcO4·3H2O", "space_group": "P6_3mc", "property": "spontaneous polarisation and its reversal", "method": {"name": "r²SCAN+rVV10, by the Berry phase along a path from a relaxed non-polar structure, at 0 K", "program": "The DFT code, with our own scripts for that structure, the path, the branch and the barrier", "known_error": "In our only test against measurement of a route that moves protons, the tilting of thiourea's molecules, the polarisation was 1.9 times the measured one, and in ice a route that passes them between molecules gave one opposite to the molecules' own dipoles."}, "notes": ["The polarisation is the change from the reference, a non-polar structure halfway to the reversed crystal, on the one branch that the Berry phase follows over 10 points of a path from there to the crystal, which are interpolated and not relaxed. It is the charge that this route carries, and one that moves other atoms, or turns whole molecules, can give another size or the opposite sign.", "Protons move on this route. One that turns whole molecules or groups right over isn't tried, and may be far easier, with a polarisation of another size or the opposite sign.", "The reference was relaxed with its symmetry held, and is given with its own axes, origin and order of sites.", "The shifts of the crystal's sites run from the reference to the crystal, and are measured from the mean of the O atoms.", "The reference is the top of the path. Another route could be easier.", "The ideal field comes from the path's steepest slope of the energy against the polarisation, with the whole crystal turning over at once. Real crystals switch at far lower fields, by moving the walls between domains, if they don't break down first.", "Of two far references that were found, DFT was given only the one that a learned potential, PET-OMat, chose after relaxing each itself. No value here is the potential's.", "The remaining notes are on the crystal's structure and ground state.", "The gap in r²SCAN+rVV10 is typically 20 to 30% too narrow, by our tests."], "caution": "Some of these results are doubtful; see the notes after them.", "values": {"spontaneous_polarisation_μC_per_cm2": 57.9, "switching_barrier_upper_bound_meV_per_atom": 138, "polar_well_depth_upper_bound_meV_per_atom": 138, "ideal_switching_field_upper_bound_MV_per_cm": 104, "its_components_along_the_axes_μC_per_cm2": {"c": -57.9}, "quanta_between_branches_μC_per_cm2": {"c": 30.6}, "shifts_along_the_polarisation_Å": {"Li": 0.23, "Tc": 0.48, "O1": -0.47, "O2": 0.23, "O3": -0.07, "H": 0.2}, "reference_band_gap_eV": 1.16, "reference_energy_above_the_crystal_meV_per_atom": 138, "reference_structure": {"space_group": "P6_3/mmc", "cell": {"a": 8.179, "c": 4.091}, "sites": [["Li", "2a", 0, 0, 0], ["Tc", "2c", "1/3", "2/3", 0.25], ["O", "2d", "1/3", "2/3", 0.75], ["O", "6h", 0.4544, 0.9088, 0.25], ["O", "6h", 0.8742, 0.7484, 0.25], ["H", "12j", 0.3345, 0.0726, 0.25]]}}, "structure": {"cell": {"a": 7.782, "c": 5.3}, "sites": [["Li", "2a", 0, 0, 0], ["Tc", "2b", "1/3", "2/3", 0.2021], ["O", "2b", "1/3", "2/3", 0.8808], ["O", "6c", 0.1216, 0.8784, 0.7498], ["O", "6c", 0.454, 0.546, 0.3062], ["H", "12d", 0.0667, 0.3314, 0.7543]], "relaxed_in": "r²SCAN+rVV10", "starting_structure": "a calculated one from the Materials Project"}, "ground_state": {"method": "r²SCAN+rVV10", "program": "dft", "energy_above_hull_meV_per_atom": 0, "magnetic_order": "none"}, "notes_on_the_results": {"notes": ["The path has a gap at every point that was calculated.", "The search went on to far references, which take a large shear, or a shift of over 1.2 Å for some atom or 0.56 Å as a root mean square, but any that DFT was given couldn't be relaxed, or changed too far as it relaxed."]}, "run_times": {"this_property": ["r²SCAN+rVV10 relaxation, 6 runs (30 atoms): from 8 s (36 k-points, 2 steps) to 39 s (36 k-points, 26 steps) on 16 vCPUs (AMD EPYC), summing to 91 s.", "r²SCAN+rVV10 single point with band energies, 2 runs (30 atoms, 54 k-points): 8 s (bands at 51 k-points) and 10 s (bands at 27 k-points) on 16 vCPUs (AMD EPYC).", "r²SCAN+rVV10 single point with Berry-phase polarisation, 12 runs (30 atoms, 225 k-points): 28 to 40 s each on 16 vCPUs (AMD EPYC), summing to 7.0 min.", "The learned potential PET-OMat, screening of polarisation-switching paths (30 atoms, 2 paths): 53 s on 4 vCPUs (Intel Xeon).", "Together these used 2.4 vCPU-hours."]}}